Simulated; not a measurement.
{"formula": "AgBeCl4", "space_group": "I-4", "property": "relaxed structure and formation energy", "method": {"name": "r²SCAN+rVV10", "program": "dft"}, "notes": ["A learned potential took the relaxation's first steps, and DFT finished it. No distortion of lower symmetry was looked for, except any that an order of spins or orbitals brings, so the crystal may be unstable against one.", "The hull is built from a list of measured and predicted phases of these elements, in the same method. Most of those were relaxed by a learned potential and then loosely by DFT, which in a few left the potential's cell as it was.", "In our tests the cohesive energies of 22 transition metals missed by 0.4 eV per atom on average, and a compound carries its elements' errors in proportion.", "The formation energy is relative to fcc Ag, hcp Be and Cl₂ molecules.", "Our list of phases has no other structure of this formula, so none was compared.", "Its gap is called direct or indirect in the zone of the magnetic cell, which is twice as large as the crystal's primitive cell and folds its bands.", "Without a U, the gap in r²SCAN+rVV10 of a compound with moments on an open d shell can be several times too narrow.", "r²SCAN+rVV10 can choose the wrong magnetic order, or give one to a crystal that really has none."], "structure": {"cell": {"a": 6.598, "c": 6.363}, "sites": [["Ag", "2a", 0, 0, 0], ["Be", "2c", 0, 0.5, 0.25], ["Cl", "8g", 0.1757, 0.3228, 0.0646]], "relaxed_in": "r²SCAN+rVV10", "before_relaxation": {"source": "a calculated one from the Alexandria database", "space_group": "I-4", "cell": {"a": 6.733, "c": 6.92}, "sites": [["Ag", "2a", 0, 0, 0], ["Be", "2c", 0, 0.5, 0.25], ["Cl", "8g", 0.17, 0.3174, 0.0843]]}}, "values": {"formation_energy_eV_per_atom": -1.081, "energy_above_hull_meV_per_atom": 60, "cohesive_energy_eV_per_atom": 3.13, "band_gap_eV": 0.44, "gap_is_direct": false, "least_direct_gap_eV": 0.65, "density_g_per_cm3": 3.1, "volume_Å3_per_atom": 23.08, "magnetic_order": "antiferromagnetic", "kind_of_order_is_decided_in_this_method": true, "net_moment_μB_per_formula_unit": 0.0, "dimensions_of_bonding": 3, "is_polar": false, "nearest_neighbours_Å": {"Be–Cl": 2.03, "Ag–Cl": 2.46}, "neighbours": {"Ag": "4 Cl at 2.46 Å [AgCl₄, with angles of 92 and 161°]", "Be": "4 Cl at 2.03 Å [BeCl₄ tetrahedron]", "Cl": "1 Be at 2.03 Å and 1 Ag at 2.46 Å"}, "shortest_distances_of_other_pairs_Å": {"Ag–Be": 3.66}, "lowest_mixture_of_other_formulas": [{"formula": "BeCl2", "space_group": "I4_1/acd", "share_of_atoms": 0.5, "formation_energy_eV_per_atom": -1.707, "structure_is_from": "the Materials Project"}, {"formula": "Ag3Cl5", "space_group": "C2/m", "share_of_atoms": 0.444, "formation_energy_eV_per_atom": -0.621, "structure_is_by_analogy": true}, {"formula": "Cl2", "space_group": "Cmce", "share_of_atoms": 0.056, "formation_energy_eV_per_atom": -0.207, "structure_is_from": "the Materials Project"}], "energy_above_that_mixture_meV_per_atom": 60}, "notes_on_the_results": {"notes": ["Through its 4 Cl, Ag shares corners with 4 Be. Through its 4 Cl, Be shares corners with 4 Ag."], "on_the_method": {"known_error": "On compounds with a large volume per atom in our tests, it missed measured formation enthalpies by 0.06 eV per atom and volumes by 1.7% on average. Its competing phases and elements may have used any of our builds. Put on one zero, their energies agreed within 0.13 meV per atom in nine of ten, but about one magnetic run in fifty ended in another state."}}, "run_times": {"relaxation_and_ground_state": ["The learned potential PET-MAD, first guess at the structure, which DFT may not use (6 atoms): 12 s on 4 vCPUs (AMD EPYC).", "r²SCAN+rVV10 single point, 9 runs (6 atoms): from 10 s (5×5×5 k-mesh, light settings) to 26 s (256 k-points, spin-polarised) on 4 vCPUs (Intel Xeon), summing to 2.6 min.", "r²SCAN+rVV10 single point, 9 runs (spin-polarised): from 6 s (12 atoms, 96 k-points, light settings) to 28 s (12 atoms, 108 k-points, light settings) on 16 vCPUs (Intel Xeon), summing to 2.4 min.", "r²SCAN+rVV10 relaxation (6 atoms, 256 k-points, spin-polarised, 7 steps): 12 s on 16 vCPUs (AMD EPYC).", "r²SCAN+rVV10 single point with band energies, 3 runs (12 atoms, 128 k-points, spin-polarised): from 14 s (bands at 22 k-points) to 46 s (bands at 112 k-points) on 16 vCPUs (Intel Xeon), summing to 77 s.", "Together these used 72 vCPU-minutes."]}}